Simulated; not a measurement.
{"series": "Loss of SH from Al(SH)Z2 as a radical, in the gas", "what_changes": "the ligand Z, which stays", "about": "These values are gathered from the members' own records, and the series may have further members that aren't given here. A pair of members is compared in the methods that have both. The methods disagree on it if two put it in opposite orders, each by more than any stated margin, and it's otherwise too close to tell if one is within that margin. Signs are counted likewise. A percentage is null where the mean size is within the margin. Agreement between methods doesn't show that they're right.", "quantities": [{"quantity": "the reaction's enthalpy at 298 K, in kJ/mol", "methods_and_checks": ["Single points, in Gaussian bases, on PBE0-D3(BJ) structures, with shared vibrational and spin–orbit terms. CCSD(T) is in a triple-zeta basis, with MP2's correction to quadruple zeta. A member may never have been made. The check that follows covers only the members that are marked as within it. On 36 measured main-group bond enthalpies (nearly all to H, halogens or alkyls, and none of them to Ga or In), ωB97M-V is off by a mean of 10 kJ/mol (3.1%), and passes the marks that were set beforehand."], "members": [{"member": "AlH2(SH) (Z = H)", "ωB97M-V": 412.2, "PBE0-D3(BJ)": 395.1, "r²SCAN-D4": 394.0, "ωB97M(2)": 407.8, "CCSD(T)": 402.2}, {"member": "AlMe2(SH) (Z = Me)", "ωB97M-V": 418.6, "PBE0-D3(BJ)": 400.1, "r²SCAN-D4": 398.8, "ωB97M(2)": 413.9, "CCSD(T)": 408.7}, {"member": "AlCl2(SH) (Z = Cl)", "ωB97M-V": 395.9, "PBE0-D3(BJ)": 379.6, "r²SCAN-D4": 377.5, "ωB97M(2)": 390.3, "CCSD(T)": 388.7}, {"member": "Al(SH)3 (Z = SH, sulfanyl)", "ωB97M-V": 393.4, "PBE0-D3(BJ)": 376.3, "r²SCAN-D4": 373.6, "ωB97M(2)": 388.9, "CCSD(T)": 384.7}], "agreement": {"margin": 4.0, "all methods": {"on_each_member's_sign": {"agree": 4, "disagree": 0}, "on_each_pair's_order": {"agree": 5, "disagree": 0, "too_close_to_tell": 1}}, "PBE0-D3(BJ) against ωB97M-V": {"on_each_member's_sign": {"agree": 4, "disagree": 0}, "on_each_pair's_order": {"agree": 5, "disagree": 0, "too_close_to_tell": 1}, "mean_difference": -17.2, "mean_absolute_difference_as_percent_of_the_mean_size": 4.3, "mean_absolute_difference_in_changes_between_members_as_percent_of_their_mean_size": 7.2}, "r²SCAN-D4 against ωB97M-V": {"on_each_member's_sign": {"agree": 4, "disagree": 0}, "on_each_pair's_order": {"agree": 5, "disagree": 0, "too_close_to_tell": 1}, "mean_difference": -19.0, "mean_absolute_difference_as_percent_of_the_mean_size": 4.7, "mean_absolute_difference_in_changes_between_members_as_percent_of_their_mean_size": 6.7}, "ωB97M(2) against ωB97M-V": {"on_each_member's_sign": {"agree": 4, "disagree": 0}, "on_each_pair's_order": {"agree": 5, "disagree": 0, "too_close_to_tell": 1}, "mean_difference": -4.8, "mean_absolute_difference_as_percent_of_the_mean_size": 1.2, "mean_absolute_difference_in_changes_between_members_as_percent_of_their_mean_size": 4.1}, "CCSD(T) against ωB97M-V": {"on_each_member's_sign": {"agree": 4, "disagree": 0}, "on_each_pair's_order": {"agree": 5, "disagree": 0, "too_close_to_tell": 1}, "mean_difference": -8.95, "mean_absolute_difference_as_percent_of_the_mean_size": 2.2, "mean_absolute_difference_in_changes_between_members_as_percent_of_their_mean_size": 10.4}}}, {"quantity": "the length of the bond that breaks, in Å", "methods_and_checks": ["Relaxed in PBE0-D3(BJ), in the DFT code. On 33 measured gas-phase bond lengths, PBE0-D3(BJ) is off by a mean of 0.009 Å (0.5%), and passes the marks that were set beforehand."], "members": [{"member": "AlH2(SH) (Z = H)", "PBE0-D3(BJ)": 2.181}, {"member": "AlMe2(SH) (Z = Me)", "PBE0-D3(BJ)": 2.196}, {"member": "AlCl2(SH) (Z = Cl)", "PBE0-D3(BJ)": 2.157}, {"member": "Al(SH)3 (Z = SH, sulfanyl)", "PBE0-D3(BJ)": 2.176}]}]}